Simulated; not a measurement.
{"formula": "NaBa4Sb3O12", "space_group": "Im-3m", "property": "the electronic and static permittivities, Born charges and optical vibrations at Γ", "method": {"name": "the dielectric response, starting from the crystal as relaxed in PBE", "program": "our DFT code", "run_in": "PBE", "as_run": ["Our DFT code calculated the response to a field and the vibrations at Γ by perturbation theory in PBE, for the relaxed crystal."], "by_quantity": ["birefringence: PBE, of the electrons alone, at long wavelengths; in size", "refractive index: PBE, of the electrons alone, at long wavelengths"], "in_general": "Perturbation theory gives the electronic permittivity and, except in most magnets, the Born charges. Where it can't take the ground state's functional, another stands in. Harmonic vibrations give the ions' part. Against measurements, r²SCAN's electronic permittivity was typically 5% off (HSE06's 2%), at worst 31% high or 66% low, and the top frequency 3%. Across 120 crystals, r²SCAN's static permittivity was typically 4% off below 20, and 21% above. Our DFT code gives the electrons' response and force constants. A repeat uses VASP. Our own scripts take slopes where runs give only forces or Berry phases, impose symmetry and sum rules, find the modes, and apply Gonze and Lee's formulas."}, "notes": ["Our DFT code calculated the response to a field and the vibrations at Γ by perturbation theory in PBE, for the relaxed crystal."], "structure": {"cell": {"a": 8.398}, "sites": [["Na", "2a", 0, 0, 0], ["Ba", "8c", 0.25, 0.25, 0.25], ["Sb", "6b", 0, 0.5, 0.5], ["O", "12d", 0.25, 0, 0.5], ["O", "12e", 0.2723, 0, 0]], "relaxed_in": "PBE", "starting_structure": "a measured one from the Crystallography Open Database"}, "values": {"electronic_permittivity": 4.41, "static_permittivity": 32.9, "refractive_index": 2.1, "birefringence": 0, "lowest_optical_vibration_at_Γ_in_cm⁻¹": 54, "highest_vibration_at_Γ_without_the_longitudinal_shift_in_cm⁻¹": 705, "highest_vibration_at_Γ_with_the_longitudinal_shift_in_cm⁻¹": 727}, "notes_on_the_results": {"notes": ["Electronic permittivity ε∞, with the ions held: 4.41. Well below the gap and above the vibrations, the mean gives a refractive index of 2.100.", "Born charges in e, as means over directions: Na +1.27, Ba +2.77 (principal values +2.28, +3.01 and +3.01), Sb +4.85 (principal values +3.19, +5.69 and +5.69), O1 −2.46 (principal values −4.07, −1.65 and −1.65), O2 −2.02.", "Static permittivity, with the ions free and the cell held: 32.9. Of the 28.5 that the ions add to the mean, 9.19 comes from the vibration at 187 cm⁻¹ (kinetic energy 74% O and 24% Sb), 8.10 from that at 112 cm⁻¹ (61% Ba, 19% O and 18% Sb) and 5.72 from that at 81 cm⁻¹ (83% Ba). The polar vibrations' mean frequency, weighted by what each adds and taken over inverse squares, is 121 cm⁻¹.", "Optical vibrations at Γ, without the longitudinal shift, run from 54 to 705 cm⁻¹, and number 57. The lowest one's kinetic energy is 100% Ba, and the highest one's 84% O and 16% Sb. With the field that a long polar wave brings, the highest frequency in any direction is 727 cm⁻¹."]}, "run_times": {"this_calculation": ["Our DFT code, PBE DFPT Γ-point phonons, permittivity and Born charges with their ground state (20 atoms, 4×4×4 k-mesh, 6×6×6 k-mesh for the field's response in a reduced basis): 3.0 min on 16 vCPUs (Intel Xeon)."]}}